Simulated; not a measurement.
{"formula": "Mg8RhGe2", "space_group": "C2/m", "property": "plasma frequency and Fermi velocity", "method": {"name": "r²SCAN", "program": "The DFT code and BoltzTraP2 26.3.1", "known_error": "In our tests on 28 metals, its plasma frequencies missed the measured ones by 13% in the median and were mostly too high, most of all in the magnets Fe and FeSn, at 1.7 and 2.6 times the measured."}, "notes": ["BoltzTraP2 interpolated the bands from 2071 irreducible k-points. The sums over the Fermi surface are at 300 K, without spin–orbit coupling. The plasma frequency is Drude's, unscreened. All electrons are taken to have one mean free path λ, which isn't calculated. Correlations that make electrons heavier are left out."], "values": {"plasma_frequency_eV": 3.14, "rms_fermi_velocity_1e5_m_per_s": 5.89, "resistivity_times_mean_free_path_1e-16_ohm_m2": 31.4, "lowest_plasma_frequency_eV": 2.17, "highest_plasma_frequency_eV": 3.56, "resistivity_times_mean_free_path_along_best_axis_1e-16_ohm_m2": 25.5, "resistivity_times_mean_free_path_along_worst_axis_1e-16_ohm_m2": 56.1}, "structure": {"cell": {"a": 15.727, "b": 4.438, "c": 6.651, "beta": 113.22}, "sites": [["Mg", "4i", 0.0935, 0, 0.4358], ["Mg", "4i", 0.1609, 0, 0.9399], ["Mg", "4i", 0.3159, 0, 0.726], ["Mg", "4i", 0.4741, 0, 0.1969], ["Rh", "2a", 0, 0, 0], ["Ge", "4i", 0.32, 0, 0.3157]], "relaxed_in": "r²SCAN", "starting_structure": "a calculated one from the Alexandria database"}, "ground_state": {"method": "r²SCAN", "program": "dft", "energy_above_hull_meV_per_atom": 84, "magnetic_order": "none"}, "notes_on_the_results": {"notes": ["The plasma frequency is 3.56 eV along b, 3.50 at 10° from a and 2.17 at 10° from the normal to the ab plane, with a root mean square of 3.14. On their own k-mesh, these sums have 0.21 states per eV and atom at the Fermi level.", "The resistivity times λ is 25.5 × 10⁻¹⁶ Ω m² along b, 26.0 at 8° from a and 56.1 at 8° from the normal to the ab plane, with a harmonic mean of 31.4."]}, "run_times": {"this_property": ["r²SCAN single point with band energies, 7 runs (11 atoms, 243 k-points): from 8 s (bands at 320 k-points) to 81 s (bands at 2,071 k-points) on 16 vCPUs, summing to 3.5 min.", "BoltzTraP2, band interpolation and Boltzmann transport, 4 runs (11 atoms, 6 bands): from 4 s (112 irreducible k-points) to 19 s (2,071 irreducible k-points) on 4 vCPUs (AMD EPYC), summing to 32 s.", "Together these used 57 vCPU-minutes."]}}